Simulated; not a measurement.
{"formula": "Ba2Se3S", "space_group": "P1", "property": "lattice thermal conductivity", "of": {"temperature_K": 300}, "method": {"name": "the phonons' Boltzmann equation with three-phonon, four-phonon and isotope scattering, and wave-like tunnelling between branches, on forces from r²SCAN+rVV10", "program": "The DFT code, phono3py 4.13 and FourPhonon 1.3, with our own scripts for the force constants", "known_error": "In our test of r²SCAN near 300 K on 44 crystals that are bonded in three dimensions, it lay typically 13% above single crystals' measured values and 50% above polycrystals', and one in ten was off by a factor of 2."}, "notes": ["Se and S are ordered here on sites with like surroundings, over which a real sample may mix them at random. The conductivity is the ordered model's. Scattering by disorder is left out, so the disordered alloy's may be several times lower, above all where it mixes unlike masses.", "The conductivity is a mean over directions, for the perfect lattice as it is at 0 K, whether or not that survives to this temperature.", "The force constants were fitted to the forces in 296 randomly displaced supercells, with Born charges found by perturbation theory with r²SCAN.", "The strongest bonds set the cubic forces' share, which says little of a loosely held atom.", "The carriers' medians are weighted by the heat that each mode carries, and that of the free path needn't be the product of the other two. These medians follow whichever modes still carry the heat, so more scattering can raise them.", "Branches are counted from the lowest at each wavevector.", "The phonons' mesh has 2,025 wavevectors, and a listed mode's share of the heat is that of all its equivalent wavevectors together. The modes nearest Γ also stand for the longer waves that the mesh misses, so their shares, and those of the lowest frequencies, depend on the mesh.", "Tunnelling between branches is in the conductivity, and is left out of the shares of the heat and of the medians.", "An element's sites are numbered in the order in which the structure lists them.", "Wavevectors q are in the reciprocal axes of the conventional cell.", "The remaining notes are on the crystal's structure and ground state.", "The gap in r²SCAN+rVV10 is typically 20 to 30% too narrow, by our tests."], "structure": {"cell": {"a": 4.877, "b": 5.402, "c": 8.501, "alpha": 85.95, "beta": 73.9, "gamma": 63.67}, "sites": [["Ba", "1a", 0, 0, 0], ["Ba", "1a", 0.2397, 0.4988, 0.4918], ["Se", "1a", 0.6194, 0.0321, 0.7171], ["Se", "1a", 0.6194, 0.4638, 0.7746], ["Se", "1a", 0.839, 0.5493, 0.2227], ["S", "1a", 0.3908, 0.9561, 0.2679]], "relaxed_in": "r²SCAN+rVV10", "starting_structure": "a calculated one from the Open Quantum Materials Database"}, "values": {"conductivity_W_per_m_K": 1.7, "conductivity_by_axis_W_per_m_K": {"a": 1.7, "b": 1.6, "c": 1.9}, "principal_conductivities_W_per_m_K": [1.5, 1.7, 2.0], "isotopically_pure_conductivity_W_per_m_K": 1.7, "conductivity_in_100_nm_grains_W_per_m_K": 1.3, "conductivity_by_axis_within_one_100_nm_grain_W_per_m_K": {"a": 1.3, "b": 1.2, "c": 1.4}, "frequency_below_which_heat_is_carried_in_100_nm_grains_cm-1": {"50%": 40, "90%": 87}, "percent_of_heat_by_the_lowest_three_branches_in_100_nm_grains": 74, "lattice_thermal_diffusivity_mm2_per_s": 1.4, "isochoric_heat_capacity_MJ_per_m3_K": 1.24, "heat_carriers": {"median_free_path_nm": 18, "median_speed_km_per_s": 1.7, "median_lifetime_ps": 9.4, "percent_of_heat_capacity_that_carries_half_the_heat": 1.9}, "frequency_below_which_heat_is_carried_cm-1": {"50%": 33, "90%": 79}, "percent_of_heat_by_frequency_cm-1": {"0 to 20": 25, "20 to 30": 18, "30 to 40": 18, "40 to 50": 14, "50 to 60": 8, "60 to 70": 5, "70 to 80": 3, "80 to 90": 3, "90 to 100": 2, "over 100": 5}, "percent_of_heat_by_branch": {"1": 25, "2": 25, "3": 30, "4": 5, "5": 4, "6": 3, "7 to 18": 9}, "modes_that_carry_the_most_heat": [{"branch": 3, "at": "q = (0, 0, 1/9)", "equivalent_wavevectors": 2, "frequency_cm-1": 16, "speed_km_per_s": 3.4, "lifetime_ps": 100, "percent_of_heat": 2.7}, {"branch": 3, "at": "q = (1/15, 0, 0)", "equivalent_wavevectors": 2, "frequency_cm-1": 17, "speed_km_per_s": 3.2, "lifetime_ps": 58, "percent_of_heat": 1.4}, {"branch": 3, "at": "q = (0, 1/15, 0)", "equivalent_wavevectors": 2, "frequency_cm-1": 17, "speed_km_per_s": 3.7, "lifetime_ps": 45, "percent_of_heat": 1.4}, {"branch": 3, "at": "q = (1/15, 1/15, 0)", "equivalent_wavevectors": 2, "frequency_cm-1": 18, "speed_km_per_s": 3.4, "lifetime_ps": 40, "percent_of_heat": 1.2}, {"branch": 3, "at": "q = (0, 1/15, −1/9)", "equivalent_wavevectors": 2, "frequency_cm-1": 21, "speed_km_per_s": 3.3, "lifetime_ps": 43, "percent_of_heat": 1.0}, {"branch": 3, "at": "q = (1/15, 1/15, 1/9)", "equivalent_wavevectors": 2, "frequency_cm-1": 20, "speed_km_per_s": 3.4, "lifetime_ps": 34, "percent_of_heat": 0.9}, {"branch": 3, "at": "q = (1/15, 0, 1/9)", "equivalent_wavevectors": 2, "frequency_cm-1": 22, "speed_km_per_s": 3.6, "lifetime_ps": 28, "percent_of_heat": 0.9}, {"branch": 3, "at": "q = (0, 1/15, 1/9)", "equivalent_wavevectors": 2, "frequency_cm-1": 21, "speed_km_per_s": 3.1, "lifetime_ps": 36, "percent_of_heat": 0.7}], "heat_capacity_weighted_anharmonic_linewidth_percent_of_frequency": 2.9, "cubic_forces_at_classical_thermal_displacements_percent_of_harmonic": 26, "four_phonon_percent_of_heat_carrying_phonons_scattering": 10, "tunnelling_percent_of_conductivity": 6}, "ground_state": {"method": "r²SCAN+rVV10", "program": "dft", "energy_above_hull_meV_per_atom": 24, "magnetic_order": "none"}, "notes_on_the_results": {"notes": ["The direction of the lowest principal value lies 23° from b.", "The conductivity would be 13% higher without four-phonon scattering, and 1% lower in the relaxation-time approximation.", "Our own correction for the longest sound waves, which phono3py's mesh samples poorly, gives 8% of the conductivity.", "The grains' walls are taken to scatter every phonon. The conductivity in grains includes 0.10 W/(m K) of tunnelling, which was calculated again with the walls' scattering added to the modes' widths. The values by axis within one grain include tunnelling.", "Tunnelling isn't calculated again for the mean values without four-phonon scattering and with one isotope of each element, but is held at 0.10 W/(m K).", "By the fitted force constants, the lowest optical mode at Γ is 55 cm⁻¹, moving the atoms mostly along b, with 66% of its kinetic energy on Se (23% on Se3 and 22% on Se2) and 27% on Ba (22% on Ba1); and the lowest mode of the waves that double the cell, at q = (0, 0, 1/2), is 25 cm⁻¹, moving the atoms mostly along b, with 62% of its kinetic energy on Ba (33% on Ba2 and 28% on Ba1) and 29% on Se (19% on Se3). Under 40 cm⁻¹ the fit can be off by tens of cm⁻¹, and can hide a weak instability. A mode can be low because its atoms are heavy, so these shares needn't show which atom is held most loosely.", "A separate calculation of its harmonic spectrum, by frozen waves, found no imaginary mode at its own wavevectors."]}, "run_times": {"this_property": ["Drawing of randomly displaced supercells: 2 s on 4 vCPUs (Intel Xeon).", "r²SCAN+rVV10 single point, 90 runs: from 6 s (30 atoms, 2×2×2 k-mesh) to 18 s (30 atoms, 3×3×3 k-mesh) on 16 vCPUs (AMD EPYC), summing to 13 min.", "r²SCAN+rVV10 single point, 210 runs: from 9 s (18 atoms, 2×2×2 k-mesh) to 22 s (30 atoms, 6 k-points) on 4 vCPUs (AMD EPYC), summing to 57 min.", "r²SCAN DFPT permittivity and Born charges with their ground state (6 atoms, 140 k-points, 432-point k-mesh for the density and further k-points of its own for the field's response): 2.1 min on 16 vCPUs (AMD EPYC).", "phono3py and FourPhonon, phonon Boltzmann transport with three-phonon scattering and randomly sampled four-phonon processes, after a fit of force constants to given forces (6 atoms, 2,025 three-phonon q-points): 11 min on 16 vCPUs (AMD EPYC).", "Together these used 11 vCPU-hours."]}}